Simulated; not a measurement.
{"formula": "HfZr3Ru4", "space_group": "R-3m", "property": "optical response and colour of a metal", "method": {"name": "r²SCAN", "program": "dft", "known_error": "In our tests on 21 metals, its reflectance near 633 nm missed the measured one by 4 percentage points in the median, but by 19 to 28 in copper, TiN and AuAl₂, and in an earlier test by 38 in VN."}, "notes": ["The spectrum is that of independent particles, without local fields or spin–orbit coupling. The free electrons' damping isn't calculated, but taken as 0.1 eV. The transitions between bands are smeared by 0.1 eV, and their lifetimes, which would smooth peaks and dips, are left out.", "A reflectance is a flat surface's at normal incidence, and the colour is that of its mirror reflection in daylight. They and ε are means over polarisations. The film is free-standing and has that mean ε, and the sunlight is AM1.5G. The sphere is far smaller than the wavelength, and a value for a range is a mean over photon energy. The dip is the lowest clear local minimum from 390 to 750 nm, and its place is only rough.", "The lowest plasmon is taken as the first energy at which ε₁ rises through zero with an ε₂ under 2, or under 5 if that zero is sharp. The strongest peak of energy loss can lie far higher. Over 8 eV ε₁ often grazes zero, so the plasmon can be many eV wide, and another zero could have counted. Its energy hasn't been tested against measurement."], "structure": {"cell": {"a": 4.599, "c": 22.531}, "sites": [["Hf", "3a", 0, 0, 0], ["Zr", "3b", 0, 0, 0.5], ["Zr", "6c", 0, 0, 0.2505], ["Ru", "6c", 0, 0, 0.1246], ["Ru", "6c", 0, 0, 0.3746]], "relaxed_in": "r²SCAN", "starting_structure": "a guess, made by putting other elements into another crystal's structure, and relaxing or resizing it with learned potentials"}, "values": {"unscreened_plasma_energy_of_free_electrons_eV": 4.51, "polarisation_of_plasmon_and_onset": "none, as they are those of the mean ε", "lowest_plasmon_eV": 12.76, "interband_onset_eV": null, "reflectance_percent": {"450 nm": 47, "550 nm": 49, "633 nm": 54, "650 nm": 54}, "permittivity_at_633_nm": {"ε1": 5.1, "ε2": 24}, "dip_in_reflectance": {"wavelength_nm": 460, "reflectance_percent": 47}, "interband_ε2": {"0.5 eV": 23, "0.75 eV": 39, "1 eV": 27, "1.25 eV": 25, "1.5 eV": 24, "2 eV": 23, "3 eV": 19, "5 eV": 14}, "colour_CIELAB": {"L*": 76, "a*": 2, "b*": 3, "C*": 3}, "sunlight_absorbed_by_an_opaque_piece_percent": 46, "daylight_through_a_10_nm_film_percent": 22, "width_of_hyperbolic_range_eV": 0.0, "absorption_of_a_small_sphere_in_water_um2_per_um3": {"400 to 700 nm": 10, "700 to 1350 nm": 4.6}, "mean_interband_ε2_from_800_to_2500_nm": 29}, "ground_state": {"method": "r²SCAN", "program": "dft", "energy_above_hull_meV_per_atom": 0, "magnetic_order": "none"}, "notes_on_the_results": {"notes": ["The mean ε₁ first rises through zero at 0.97 eV, but with an ε₂ of 29 that is too damped to count as a plasmon. The lowest zero that is sharp, or has little loss, is the plasmon at 12.76 eV.", "Up to 8 eV, the mean ε₂ of the transitions between bands has local peaks of 41 at 0.7 eV and 24 at 3.8 eV. It is already over 1 at 0.3 eV, the lowest energy that is looked at, so no onset is given. A clear window, in which it stays under 1 just above the plasmon, is looked for only where the plasmon lies under 5 eV.", "The absorption of a small sphere of it in water has no strong, clear peak between 0.5 and 5 eV, but rises to 38 μm² per μm³ by 5 eV. The sphere's plasmon needs ε₁ near −3.5 and a small ε₂."]}, "run_times": {"this_property": ["r²SCAN single point with independent-particle optics (8 atoms, 500 k-points, 82 empty bands, k·p interpolation between the k-points): 85 min on 4 vCPUs (AMD EPYC)."]}}